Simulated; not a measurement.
{"material": "amorphous SiO₂/largely crystalline HfO₂ with an oxide layer of 75% Ge and 25% Ba", "family": "dipole layers between amorphous silica and largely crystalline hafnia", "design": {"dopant": "Ba", "codopant": "Ge", "share": 75}, "added_cations_1e14_per_cm2": {"Ba": 1.81, "Ge": 5.44}, "method": "Learned potentials made this structure. NEP89 quenched the two films, and PET-MAD relaxed them, and then, with every mass set to 25 u, melted the middle of the stack at 5000 K, held it at 3200 K for 4.5 ps, cooled it to 1400 K in 9 ps and then to 100 K, and relaxed it. r²SCAN at 500 eV (PAW, Γ point, dipole correction) then relaxed it for up to 12 steps, towards 0.12 eV/Å. Atoms tagged 0 stayed where the potentials put them, and those tagged 2 moved as one body. The undoped stacks' and crystalline oxides' values were calculated beforehand in the DFT code, with the same PAW files. A threshold shift is the vacuum step of a blank, which is the same stack with a layer of HfO₂, less this stack's.", "check_against_measurements": "This method missed its check: for six elements, differences between mean shifts were 0.32 V off, where 0.25 was allowed and predicting no change gives 0.44. That supports a large change's direction, and not its size. The other quantities are unchecked. No measured shift was compared for Ba. No measured shift was compared for Ge.", "limits": "There is no silicon channel, gate metal or fixed charge, and the layer was put at the interface by hand. The potentials have no explicit long-range electrostatics. PET-MAD's energies favour large dipoles more than r²SCAN's do, so it probably exaggerates differences between layers. The slab's free faces can set its gap. The melt's height is fixed by an assumed volume for each oxide, which the added thickness mostly repeats.", "note": "This is one small glass. Its step scatters from glass to glass by 0.6 to 1.2 V, depending on the layer, so only the mean of many is a prediction. A state's shares are as the DFT code divides it among the atoms, and another division would give other shares.", "zero_of_the_shifts": "The blank only adds HfO₂ to HfO₂, which should shift nothing, yet its vacuum step lies 0.26 ± 0.05 V from that of the stack with no layer, for an unknown cause. So the zero of these shifts is unsure by about that much, and those from the blank were mostly more negative than the measured ones.", "threshold_shift_of_all_cells_V": {"mean": -0.513, "standard_error": 0.077, "cells": 126, "mean_from_the_stack_with_no_layer": -0.243}, "r2SCAN": {"vacuum_step_hafnia_less_silica_eV": 1.165, "slab_gap_eV": 3.241, "highest_filled_state_shares": {"Si": 0.0, "O": 0.95, "Hf": 0.03, "Ge": 0.01, "Ba": 0.0}, "lowest_empty_state_shares": {"Si": 0.1, "O": 0.6, "Hf": 0.07, "Ge": 0.2, "Ba": 0.04}, "threshold_shift_V": -1.561, "largest_force_left_eV_per_angstrom": 0.065, "dopants": {"Ba": {"effective_coordination_number": 5.57, "oxygen_bond_angstrom": 2.793, "share_of_its_oxygens_on_Si": 0.08, "share_of_its_oxygens_on_Hf": 0.92}, "Ge": {"effective_coordination_number": 3.97, "oxygen_bond_angstrom": 1.761, "share_of_its_oxygens_on_Si": 0.35, "share_of_its_oxygens_on_Hf": 0.61}}, "Si_O_Si_bridges": 43, "oxygens_on_one_Si": 10, "O_O_bonds": 0}, "structure_from_the_learned_potentials": {"cell_angstrom": [10.5, 10.5, 30.0], "elements": "Si O O Si Si Si Si O O Si Si O Si O O O O O O Si O O Si O O O O Si O Si O Si O O O O O O Si O O O Si O Si O Si Si O Si O Si Si O O Si O O O O O O O Si O Si O O O O O O O O O O Hf O O O O O O Hf Hf O Hf Hf Hf Hf O Hf O O Hf Hf Hf O O O O O O Hf Hf O O O O O O O Hf O O Hf O O O O O Hf O Hf O O O O O O O Hf O Hf O Hf Hf O O O Hf O Hf Hf O Ge O O O Ba O O Ba O O O Ge O Ge O O Ge O Ge Ge O", "tags": "1110011111001010100011011001101010001010101110000111001010011011011101011112112112111111121112112111212211211121221112212111221212211211211122111111111111111111111111", "positions_angstrom": [[0.804, 0.406, 12.98], [7.574, 6.918, 14.045], [3.268, 8.287, 11.553], [3.596, 3.694, 6.449], [5.059, 10.08, 8.269], [8.756, 3.443, 11.843], [2.017, 5.557, 12.534], [10.024, 10.459, 12.087], [8.263, 1.407, 15.163], [1.739, 8.339, 12.08], [6.963, 6.134, 8.036], [6.933, 4.547, 8.327], [9.872, 9.52, 10.787], [4.485, 0.013, 5.058], [6.125, 4.756, 13.005], [4.47, 0.942, 7.573], [1.78, 1.394, 12.148], [0.477, 1.61, 7.716], [4.698, 9.013, 7.121], [1.615, 8.083, 6.908], [3.623, 5.655, 12.737], [10.168, 5.703, 9.221], [4.222, 6.594, 6.402], [7.506, 9.992, 13.502], [10.181, 3.58, 11.055], [10.227, 4.294, 7.058], [6.672, 10.283, 8.435], [4.424, 9.344, 11.107], [4.563, 4.503, 10.424], [5.058, 1.201, 6.055], [8.356, 2.05, 12.604], [3.952, 9.093, 5.657], [9.994, 10.485, 9.526], [4.401, 7.62, 5.121], [2.312, 8.982, 5.699], [0.42, 6.954, 6.835], [1.667, 9.511, 13.204], [8.428, 6.353, 7.334], [4.33, 3.198, 9.449], [5.656, 6.439, 7.144], [7.345, 6.509, 11.516], [4.059, 3.789, 7.996], [3.298, 1.613, 11.63], [3.29, 2.111, 10.086], [7.143, 3.213, 9.204], [4.502, 2.638, 5.605], [7.608, 0.792, 7.536], [0.862, 3.185, 7.533], [8.03, 2.126, 8.408], [7.136, 7.843, 10.66], [0.652, 8.491, 10.902], [0.524, 4.589, 10.066], [9.959, 5.845, 7.574], [2.048, 3.235, 6.433], [5.883, 8.68, 11.304], [10.395, 0.1, 7.97], [6.837, 7.274, 9.194], [1.39, 3.783, 8.96], [3.802, 5.15, 5.8], [4.233, 9.67, 9.557], [4.152, 0.24, 11.885], [8.996, 0.065, 7.107], [1.501, 4.408, 13.522], [7.399, 5.748, 12.919], [0.916, 9.347, 7.709], [7.547, 1.138, 13.716], [5.755, 2.433, 9.467], [5.097, 6.119, 16.955], [6.688, 1.162, 6.22], [1.467, 7.023, 13.005], [2.917, 7.122, 7.317], [8.477, 8.734, 10.751], [3.519, 0.838, 18.331], [9.262, 3.811, 17.302], [9.68, 2.258, 19.979], [6.81, 0.296, 24.942], [9.774, 0.081, 15.917], [9.217, 10.143, 20.305], [8.74, 6.072, 23.301], [10.112, 7.521, 17.874], [3.563, 0.821, 15.354], [10.004, 4.032, 22.56], [8.99, 0.92, 17.574], [0.131, 0.579, 19.111], [8.624, 6.938, 19.148], [7.766, 6.469, 17.098], [4.999, 2.269, 18.674], [5.064, 6.837, 20.526], [0.264, 2.422, 21.685], [5.337, 5.872, 23.811], [9.384, 5.26, 19.966], [5.646, 2.263, 21.948], [5.632, 9.981, 18.687], [3.65, 9.463, 23.769], [6.168, 8.087, 17.774], [10.448, 5.97, 21.826], [7.676, 7.65, 22.595], [4.05, 0.161, 21.046], [7.689, 3.648, 10.654], [6.493, 3.77, 18.136], [6.722, 4.873, 24.785], [1.237, 5.086, 17.946], [0.442, 7.573, 23.065], [5.57, 9.914, 23.751], [3.619, 9.658, 19.479], [6.467, 8.526, 21.078], [7.484, 2.738, 22.852], [6.23, 6.14, 22.028], [6.503, 1.675, 19.987], [3.576, 7.938, 21.36], [2.062, 2.535, 22.686], [1.291, 0.778, 20.79], [2.814, 0.607, 22.514], [6.135, 7.942, 23.921], [9.097, 7.628, 21.09], [7.123, 10.183, 20.113], [3.761, 5.387, 19.878], [6.455, 0.328, 22.134], [4.696, 4.159, 22.788], [6.108, 8.661, 15.733], [3.583, 6.603, 24.313], [2.973, 4.163, 21.573], [1.553, 9.363, 19.18], [2.291, 1.605, 16.872], [8.618, 9.329, 23.213], [9.962, 0.864, 22.656], [1.293, 3.837, 20.501], [8.974, 2.459, 24.891], [9.043, 8.799, 15.41], [1.91, 5.698, 22.279], [4.53, 1.349, 23.338], [7.803, 2.57, 16.881], [4.442, 7.895, 18.84], [8.252, 0.988, 23.772], [3.98, 2.809, 12.474], [10.244, 9.372, 22.003], [8.376, 4.115, 23.986], [6.61, 6.556, 19.227], [3.597, 3.385, 17.617], [0.988, 10.498, 16.898], [2.533, 7.731, 23.069], [1.528, 9.662, 22.817], [3.173, 5.398, 17.838], [10.487, 3.878, 18.905], [5.83, 1.739, 16.676], [7.48, 8.608, 14.652], [2.681, 5.645, 15.682], [0.965, 7.007, 20.272], [8.682, 4.719, 12.896], [3.315, 8.221, 15.317], [7.183, 4.134, 15.65], [2.392, 7.387, 17.52], [10.06, 5.757, 15.763], [6.013, 1.62, 13.825], [0.272, 0.883, 14.38], [4.28, 3.541, 14.877], [4.676, 4.384, 12.162], [4.279, 2.847, 20.509], [1.143, 7.677, 18.707], [1.528, 3.007, 15.698], [7.818, 8.8, 18.611], [4.917, 1.904, 15.164], [1.588, 5.359, 11.007], [2.603, 4.093, 14.932], [6.569, 5.15, 16.956], [1.018, 2.193, 18.27]]}, "structure_after_r2SCAN": {"cell_angstrom": [10.5, 10.5, 30.0], "elements": "Si O O Si Si Si Si O O Si Si O Si O O O O O O Si O O Si O O O O Si O Si O Si O O O O O O Si O O O Si O Si O Si Si O Si O Si Si O O Si O O O O O O O Si O Si O O O O O O O O O O Hf O O O O O O Hf Hf O Hf Hf Hf Hf O Hf O O Hf Hf Hf O O O O O O Hf Hf O O O O O O O Hf O O Hf O O O O O Hf O Hf O O O O O O O Hf O Hf O Hf Hf O O O Hf O Hf Hf O Ge O O O Ba O O Ba O O O Ge O Ge O O Ge O Ge Ge O", "tags": "1110011111001010100011011001101010001010101110000111001010011011011101011112112112111111121112112111212211211121221112212111221212211211211122111111111111111111111111", "positions_angstrom": [[0.903, 0.483, 13.078], [7.728, 7.064, 14.136], [3.342, 8.391, 11.625], [3.596, 3.694, 6.449], [5.059, 10.08, 8.269], [8.768, 3.504, 11.898], [2.096, 5.586, 12.581], [10.149, 10.598, 12.104], [8.419, 1.603, 15.339], [1.815, 8.404, 12.16], [6.963, 6.134, 8.036], [6.933, 4.547, 8.327], [9.954, 9.611, 10.845], [4.485, 0.013, 5.058], [6.198, 4.946, 13.075], [4.47, 0.942, 7.573], [1.939, 1.467, 12.305], [0.477, 1.61, 7.716], [4.698, 9.013, 7.121], [1.615, 8.083, 6.908], [3.705, 5.746, 12.675], [10.201, 5.711, 9.217], [4.222, 6.594, 6.402], [7.675, 10.122, 13.709], [10.171, 3.6, 11.055], [10.227, 4.294, 7.058], [6.672, 10.283, 8.435], [4.498, 9.415, 11.127], [4.681, 4.564, 10.425], [5.058, 1.201, 6.055], [8.403, 2.152, 12.731], [3.952, 9.093, 5.657], [10.059, 10.522, 9.535], [4.401, 7.62, 5.121], [2.312, 8.982, 5.699], [0.42, 6.954, 6.835], [1.725, 9.561, 13.293], [8.428, 6.353, 7.334], [4.364, 3.258, 9.48], [5.656, 6.439, 7.144], [7.482, 6.631, 11.596], [4.059, 3.789, 7.996], [3.426, 1.71, 11.724], [3.318, 2.221, 10.178], [7.156, 3.219, 9.228], [4.502, 2.638, 5.605], [7.608, 0.792, 7.536], [0.862, 3.185, 7.533], [8.03, 2.126, 8.408], [7.226, 7.904, 10.674], [0.724, 8.575, 10.977], [0.544, 4.594, 10.09], [9.959, 5.845, 7.574], [2.048, 3.235, 6.433], [5.96, 8.75, 11.277], [10.395, 0.1, 7.97], [6.898, 7.251, 9.229], [1.39, 3.783, 8.96], [3.802, 5.15, 5.8], [4.247, 9.687, 9.566], [4.298, 0.333, 11.88], [8.996, 0.065, 7.107], [1.683, 4.479, 13.656], [7.516, 5.889, 13.014], [0.916, 9.347, 7.709], [7.668, 1.27, 13.92], [5.762, 2.442, 9.451], [5.26, 6.31, 17.195], [6.688, 1.162, 6.22], [1.531, 7.055, 13.015], [2.917, 7.122, 7.317], [8.547, 8.834, 10.751], [3.706, 1.067, 18.589], [9.438, 3.996, 17.546], [9.835, 2.467, 20.241], [6.965, 0.508, 25.207], [9.92, 0.263, 16.113], [9.369, 10.345, 20.568], [8.895, 6.284, 23.567], [10.286, 7.736, 18.14], [3.721, 0.96, 15.63], [10.159, 4.244, 22.826], [9.145, 1.127, 17.768], [0.269, 0.787, 19.38], [8.795, 7.176, 19.432], [7.944, 6.678, 17.345], [5.167, 2.499, 18.951], [5.221, 7.053, 20.778], [0.415, 2.635, 21.966], [5.493, 6.084, 24.077], [9.565, 5.486, 20.216], [5.803, 2.485, 22.223], [5.808, 10.196, 18.94], [3.806, 9.676, 24.035], [6.346, 8.296, 18.028], [10.604, 6.183, 22.103], [7.832, 7.862, 22.861], [4.206, 0.376, 21.306], [7.685, 3.636, 10.691], [6.675, 3.98, 18.361], [6.878, 5.086, 25.051], [1.41, 5.286, 18.208], [0.598, 7.785, 23.331], [5.725, 10.127, 24.017], [3.796, 9.886, 19.726], [6.632, 8.738, 21.32], [7.639, 2.951, 23.117], [6.369, 6.359, 22.281], [6.663, 1.898, 20.245], [3.77, 8.144, 21.641], [2.217, 2.748, 22.952], [1.425, 0.966, 21.049], [2.97, 0.819, 22.78], [6.291, 8.155, 24.187], [9.259, 7.837, 21.361], [7.274, 10.398, 20.379], [3.92, 5.595, 20.113], [6.611, 0.54, 22.4], [4.851, 4.371, 23.054], [6.307, 8.789, 15.94], [3.739, 6.816, 24.579], [3.126, 4.37, 21.85], [1.744, 9.599, 19.36], [2.452, 1.81, 17.14], [8.774, 9.542, 23.478], [10.118, 1.076, 22.922], [1.452, 4.038, 20.764], [9.13, 2.672, 25.156], [9.229, 8.943, 15.61], [2.066, 5.91, 22.544], [4.686, 1.562, 23.603], [7.973, 2.775, 17.085], [4.604, 8.116, 19.085], [8.408, 1.2, 24.038], [4.19, 2.885, 12.522], [10.405, 9.587, 22.28], [8.532, 4.327, 24.252], [6.783, 6.785, 19.474], [3.771, 3.599, 17.837], [1.134, 10.718, 17.065], [2.689, 7.943, 23.335], [1.684, 9.874, 23.083], [3.348, 5.593, 18.092], [10.643, 4.079, 19.177], [5.993, 1.958, 16.901], [7.67, 8.725, 14.85], [2.818, 5.809, 15.857], [1.14, 7.285, 20.55], [8.746, 4.808, 12.908], [3.508, 8.383, 15.553], [7.365, 4.356, 15.856], [2.546, 7.571, 17.738], [10.266, 5.955, 16.086], [6.126, 1.71, 14.058], [0.362, 0.955, 14.475], [4.393, 3.657, 14.992], [4.798, 4.486, 12.182], [4.43, 3.063, 20.769], [1.325, 7.898, 18.959], [1.667, 3.176, 15.921], [7.987, 9.02, 18.853], [5.054, 2.059, 15.402], [1.604, 5.319, 11.069], [2.737, 4.249, 15.119], [6.751, 5.358, 17.18], [1.183, 2.384, 18.531]]}, "run_times": ["melt and quench of 2 cells with the learned potential PET-MAD, 64 runs (166 atoms): 2,185 to 6,612 s each on 4 vCPUs (AMD EPYC, Intel Xeon).", "r²SCAN relaxation, 128 runs (166 atoms): 106 to 1,053 s each on 16 vCPUs (AMD EPYC, Intel Xeon).", "HSE06 single point, 4 runs (166 atoms): 388 to 528 s each on 16 vCPUs (AMD EPYC)."]}